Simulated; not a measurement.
{"formula": "RbFe(SO4)2", "space_group": "P-3", "property": "Bader charges", "method": {"name": "r²SCAN+U (U = 2.5 eV on Fe), with Bader's analysis of the density", "program": "our DFT code", "known_error": "In our tests on over 100 crystals, our DFT code's and VASP's mean charges of an element differed by 0.01 e in the median, and by about 0.3 e at most, in perchlorates, where our DFT code's match a calculation with all the electrons."}, "notes": ["A Bader charge is not an oxidation state: in a salt it's usually smaller, and in an alloy it also counts how the atoms share the space.", "Our own script averages the atoms' charges, and gives any maximum of the density on a bond between two like atoms of a non-metal or metalloid to those atoms.", "The remaining notes are on the crystal's structure and ground state.", "In our tests on oxides, the gap in r²SCAN with a U missed measured ones by 0.5 eV on average, and was about as often too wide as too narrow.", "r²SCAN+U can choose the wrong magnetic order, or give one to a crystal that really has none."], "values": {"mean_charges_e": {"Rb": 0.92, "Fe": 2.08, "S": 4.11, "O": -1.4}, "mean_basin_volumes_Å3": {"Rb": 26.4, "Fe": 7.5, "S": 3.5, "O": 15.6}}, "structure": {"cell": {"a": 4.871, "c": 8.328}, "sites": [["Rb", "1a", 0, 0, 0], ["Fe", "1b", 0, 0, 0.5], ["S", "2d", "1/3", "2/3", 0.2964], ["O", "2d", "1/3", "2/3", 0.1222], ["O", "6g", 0.0703, 0.36, 0.3569]], "relaxed_in": "r²SCAN+U (U = 2.5 eV on Fe)", "starting_structure": "a calculated one from the Materials Cloud three-dimensional crystals database, as copied in the data set Massive Atomic Diversity"}, "ground_state": {"method": "r²SCAN+U", "program": "our DFT code", "energy_above_hull_meV_per_atom": 0, "magnetic_order": "antiferromagnetic"}, "notes_on_the_results": {"notes": ["The basins leave out 3% of the cell, where the density is under 0.001 electrons per bohr³."]}, "run_times": {"this_property": ["Our DFT code, r²SCAN+U single point with Bader charges (24 atoms, 144 k-points, spin-polarised): 73 s on 16 vCPUs (AMD EPYC)."]}}